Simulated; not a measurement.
{"formula": "Sc3Ir2Zn3", "space_group": "P-62m", "property": "Mössbauer parameters", "of": {"nucleus": "193Ir"}, "method": {"name": "r²SCAN", "program": "dft", "known_error": "These runs use's own PAW data, which differ from the ground state's."}, "notes": ["Spin–orbit coupling is left out, which can move the gradients at and beside Ir. In our tests it moved some heavy elements' by next to nothing, and Bi's in Bi₂Se₃ by over half."], "structure": {"cell": {"a": 6.836, "c": 3.508}, "sites": [["Sc", "3f", 0.4145, 0, 0], ["Ir", "2d", "1/3", "2/3", 0.5], ["Zn", "3g", 0.7722, 0, 0.5]], "relaxed_in": "r²SCAN", "starting_structure": "a calculated one from the Alexandria database"}, "values": {"sites": {"Ir": {"isomer_shift_mm_per_s": 2.11, "quadrupole_splitting_mm_per_s": 3.37, "Vzz_1e21_V_per_m2": 21.8, "asymmetry": 0, "Vzz_axis": "along c"}}}, "ground_state": {"method": "r²SCAN", "program": "dft", "energy_above_hull_meV_per_atom": 121, "magnetic_order": "none"}, "notes_on_the_results": {"notes": ["The parameters are for atoms at rest. Velocities are for the γ ray of 73 keV. The splitting has the sign of eQVzz, for the ground level's tabulated quadrupole moment Q of +751 mb (Stone, IAEA, INDC(NDS)-0833, 2021).", "By Löwdin's projections in the DFT code, Ir's d orbitals hold 8.32 electrons, and dxy + dx²−y² − (dxz + dyz)/2 − dz² is +0.02, with z along the axis of Vzz. These counts move charge from anions to cations, so they compare only between sites with like neighbours, and to about 0.03 electron. A positive imbalance makes Vzz more positive, but uneven p orbitals, which aren't counted, often outweigh it.", "The isomer shift is against Ir metal, from the density at the nucleus by a straight line that is fitted to the measured shifts of 7 sites. So few sites make the known error itself unsure, and five of them are complex ions, which we calculated in salts of our own choice."]}, "run_times": {"this_property": ["r²SCAN single point with electric field gradients (8 atoms, 3,312 k-points): 73 s on 4 vCPUs (Intel Xeon).", "r²SCAN single point with electric field gradients on a coarser k-mesh as a check (8 atoms, 1,800 k-points): 38 s on 4 vCPUs (Intel Xeon).", "r²SCAN single point (8 atoms, 896 k-points): 30 s on 4 vCPUs (AMD EPYC).", "Together these used 9.4 vCPU-minutes."]}}